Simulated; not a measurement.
{"formula": "Ba8SrAg2", "space_group": "C2/m", "property": "relaxed structure and formation energy", "method": {"name": "r²SCAN", "program": "dft", "known_error": "On alloys and other crystals with few anions or none in our tests, it missed measured formation enthalpies by 0.05 eV per atom and volumes by 1.5% on average. Its competing phases and elements may have used any of our builds. Put on one zero, their energies agreed within 0.13 meV per atom in nine of ten, but about one magnetic run in fifty ended in another state."}, "notes": ["The hull is built from a list of measured and predicted phases of these elements, in the same method. Most of those were relaxed by a learned potential and then loosely by DFT, which in a few left the potential's cell as it was.", "In our tests the cohesive energies of 22 transition metals missed by 0.4 eV per atom on average, and a compound carries its elements' errors in proportion.", "The states at the Fermi level are averaged over about 0.1 eV.", "A label such as Ba1 counts that element's sites, in the structure's order.", "The formation energy is relative to bcc Ba, fcc Sr (ferromagnetic in r²SCAN, unlike the real metal; the moments lower that metal by about 8 meV per Sr atom) and fcc Ag.", "Our list of phases has no other structure of this formula, so none was compared.", "r²SCAN can give a metal moments that are too large, or that the real one lacks, and can choose the wrong order."], "values": {"formation_energy_eV_per_atom": -0.045, "energy_above_hull_meV_per_atom": 67, "cohesive_energy_eV_per_atom": 2.21, "band_gap_eV": 0.0, "states_at_fermi_level_per_eV_per_atom": 1.01, "unenhanced_sommerfeld_coefficient_mJ_per_K2_per_mol_of_atoms": 2.38, "density_g_per_cm3": 3.77, "volume_Å3_per_atom": 56.08, "magnetic_order": "ferromagnetic", "kind_of_order_is_decided_in_this_method": true, "net_moment_μB_per_formula_unit": 1.49, "dimensions_of_bonding": 3, "is_polar": false, "nearest_neighbours_Å": {"Sr–Ag": 3.22, "Ba–Ag": 3.36}, "neighbours": {"Ba1": "1 Ag at 3.67 Å, 1 Sr at 3.96 Å and 6 Ba at 4.25 to 4.51 Å", "Ba2": "1 Ag at 3.51 Å and 10 Ba at 4.51 to 4.75 Å", "Ba3": "2 Ag at 3.36 and 3.41 Å (101° apart), 1 Sr at 4.00 Å and 6 Ba at 4.25 to 4.56 Å", "Sr": "2 Ag at 3.22 Å (180° apart) and 6 Ba (2 at 3.96 and 4 at 4.00 Å)", "Ag": "1 Sr at 3.22 Å and 6 Ba at 3.36 to 3.67 Å"}, "lowest_mixture_of_other_formulas": [{"formula": "Ba13Sr2", "space_group": "P-1", "share_of_atoms": 0.634, "formation_energy_eV_per_atom": -0.022, "structure_is_from": "Alexandria"}, {"formula": "BaAg", "space_group": "Pnma", "share_of_atoms": 0.347, "formation_energy_eV_per_atom": -0.267, "structure_is_from": "the Materials Project"}, {"formula": "Ba2Sr3Ag4", "space_group": "P2_1/c", "share_of_atoms": 0.019, "formation_energy_eV_per_atom": -0.25, "structure_is_from": "Alexandria"}], "energy_above_that_mixture_meV_per_atom": 67}, "structure": {"cell": {"a": 15.101, "b": 10.165, "c": 8.038, "beta": 89.92}, "sites": [["Ba", "4i", 0.1366, 0, 0.5788], ["Ba", "4i", 0.3927, 0, 0.2902], ["Ba", "8j", 0.1525, 0.2838, 0.1924], ["Sr", "2a", 0, 0, 0], ["Ag", "4i", 0.2133, 0, 0.0121]], "relaxed_in": "r²SCAN", "before_relaxation": {"source": "a calculated one from the Alexandria database", "space_group": "C2/m", "cell": {"a": 15.171, "b": 10.35, "c": 7.827, "beta": 91.72}, "sites": [["Ba", "4i", 0.1349, 0, 0.5711], ["Ba", "4i", 0.387, 0, 0.2956], ["Ba", "8j", 0.1495, 0.2892, 0.1889], ["Sr", "2a", 0, 0, 0], ["Ag", "4i", 0.211, 0, 0.0123]]}}, "notes_on_the_results": {"notes": ["DFT reaches this structure both by itself and after a learned potential has taken the relaxation's first steps. No distortion of lower symmetry was looked for, except any that an order of spins or orbitals brings, so the crystal may be unstable against one."]}, "run_times": {"relaxation_and_ground_state": ["The learned potential PET-MAD, first guess at the structure, which DFT may not use (11 atoms): 12 s on 4 vCPUs (AMD EPYC).", "r²SCAN single point, 3 runs (11 atoms): from 11 s (50 k-points, light settings) to 50 s (18 k-points, spin-polarised) on 4 vCPUs (AMD EPYC), summing to 1.8 min.", "r²SCAN single point, 9 runs (spin-polarised, light settings): from 22 s (11 atoms, 60 k-points) to 6.6 min (22 atoms, 32 k-points) on 16 vCPUs, summing to 16 min.", "r²SCAN relaxation, 12 runs: from 20 s (11 atoms, 144 k-points, 2 steps) to 3.5 min (22 atoms, 36 k-points, spin-polarised, 6 steps) on 16 vCPUs (AMD EPYC), summing to 19 min.", "r²SCAN single point with band energies (11 atoms, 150 k-points, bands at 121 k-points, spin-polarised): 85 s on 16 vCPUs (AMD EPYC).", "Together these used 10 vCPU-hours."]}}